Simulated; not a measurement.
{"title": "Dissociative adsorption, on bare Ru(0001): TaCl₅ dissociates at its bond to Cl", "sort": "dissociative adsorption", "process": "Steps of this sort occur in chemical vapour and atomic layer deposition. These molecules and this surface are one of many combinations that were calculated for comparison, and need not be a working process.", "equation": "TaCl₅ → TaCl₄* + Cl*", "notation": "A star marks what is bound to the surface.", "surface": "bare Ru(0001)", "molecules": ["TaCl₅, tantalum pentachloride"], "series": [{"series": "on several surfaces: TaCl₅ dissociates at its bond to Cl", "what_changes": "the surface", "here": "bare Ru(0001)"}, {"series": "on bare Ru(0001): MCl₅ dissociates at its bond to Cl", "what_changes": "the central atom M", "here": "Ta"}, {"series": "on bare Ru(0001): TaL₅ dissociates at its bond to L", "what_changes": "the ligand L", "here": "Cl"}], "method": {"slab": "The slab was cut from the bulk crystal, with 4 atomic layers. The lowest 2 are held at the bulk's places. The cell has r²SCAN+rVV10's own lattice constants. For this record DFT relaxed all but the 32 held atoms of the slab's 64 (Ru₆₄), in a periodic cell of 10.79 by 10.79 Å at 120° (1.01 nm²) that is 25 Å high.", "dft": "Plane-wave PAW DFT in our DFT code, with a cutoff of 510 eV (around which the plane waves fade out), a 3×3 mesh of k-points shifted from Γ by 0.5 and 0.5 of a step, Gaussian smearing of 0.2 eV and a dipole correction. Each gas is one molecule in a box, at the same cutoff. Structures were converged on r²SCAN+rVV10's own forces, to 0.03 eV/Å unless a doubt says otherwise, by our optimiser, in which a learned potential only chooses the next point. Each energy is then a single point with a search for lower electronic states, magnetic ones included. The values in rev-vdW-DF2 and RPBE are such single points on r²SCAN+rVV10's structures, and not those methods' own minima or saddles. RPBE has no dispersion term, so can put a state that dispersion binds, as it does a large adsorbed molecule, far too high.", "search": "Paths were searched with the potential PET-MAD (PET-MAD-S 1.6, learned from r²SCAN without spin), with D3(BJ) added. From 8 choices of reacting atoms it relaxed 224 poses with the bonds half made, tried to climb from 32 of them to saddles, and drove the bonds from 20 other starts, and found 44 paths, repeats included. The choices were of these sorts: over one Ru atom; with the molecule's Ta brought to a Ru atom bonded to nine Ru, and its Cl to a Ru atom bonded to nine Ru; with only the ligand brought to a Ru atom bonded to nine Ru. A second learned potential made 188 further searches for saddles and relaxed 200 poses of the adsorbed gas. 11 of the lowest paths were then tried in DFT. The record gives one that runs downhill from the gas if there is one, and otherwise the lowest, preferring those without side reactions. Each saddle has a negative curvature in DFT, and was followed down on both sides. A lower path, or another reaction altogether, may exist. Any barrier between the gas and the path's start wasn't searched for in DFT.", "zero_point_terms": "They are harmonic, from the vibrations of 7 atoms at and around the reacting bonds, with all the others held. Each is for r²SCAN+rVV10's own states, and needn't suit a method whose value is between others.", "warnings": "The optimiser's points go through the program's interface for dynamics, which can warn of a trajectory's energy whenever the search jumps to an unrelated structure. A real change of electronic state at a given structure shows against its single point, and is then listed as a doubt."}, "known_errors": ["This sort of step missed our check against measurements. Against 10 barriers from the gas to the dissociation of H₂, CH₄ and NH₃ on elemental metals, derived from experiments, r²SCAN+rVV10 was off by 0.34 eV on average (55% of their mean size), and too low in 9. Of 24 differences over 0.3 eV between those cases, r²SCAN+rVV10 had the right sign in 24, and was off by 0.26 eV (35%) on average. Most of the references are for a rigid face, where ours relaxes. That of H₂ on Ru is on the way in from the gas, where ours is a later saddle. No precursor was checked.", "In 97 random steps of this kind, searched with one potential, a second search with twice the tries found a path more than 0.1 eV lower, or one with no barrier, in 16, where barriers averaged 0.9 eV. Three slower ones hadn't ended, and neither search can find a mechanism that wasn't among its routes.", "On our structures, mostly of non-metals, VASP's single points repeated 133 of r²SCAN+rVV10's barriers to 0.008 eV on average (1% of their mean size), and 159 reaction energies to 0.012 eV (1%). A finer k-mesh moved such values by under 0.01 eV on average (under 1%), and by 0.17 eV at most.", "Energies are electronic ones, extrapolated to no smearing, with no zero-point, thermal or entropy terms and no spin–orbit coupling. They hold for this slab and coverage, and the slab's size wasn't varied for this case."], "reacting_bonds": {"site_and_mechanism": "with only the ligand brought to a Ru atom bonded to nine Ru", "bonds_to_break": ["Ta65–Cl67"], "pairs_that_the_search_drew_together": ["Cl67–Ru55"]}, "outcome": "One saddle was found on the path.", "values": [{"quantity": "barrier", "definition": "The energy of the saddle less that of the adsorbed complex. The path itself starts 0.06 eV above the latter, and no barrier between those two was calculated.", "eV": {"r²SCAN+rVV10": 0.09, "rev-vdW-DF2": 0.11, "RPBE": 0.13}, "agreement": "The slab's 2 methods with dispersion span 0.02 eV.", "zero_point_term_to_add_eV": {"r²SCAN+rVV10": 0.0}}, {"quantity": "saddle's energy from the gas", "definition": "The energy of the saddle less that of the reactants apart. It's negative where the saddle lies below the gas's level.", "eV": {"r²SCAN+rVV10": -4.0, "rev-vdW-DF2": -3.36, "RPBE": -1.12}, "agreement": "The slab's 2 methods with dispersion agree on the sign, and span 0.64 eV, or 16% of r²SCAN+rVV10's value. RPBE, without dispersion, has the same sign as r²SCAN+rVV10.", "zero_point_term_to_add_eV": {"r²SCAN+rVV10": 0.01}}, {"quantity": "reverse barrier", "definition": "The energy of the saddle less that of the path's end.", "eV": {"r²SCAN+rVV10": 0.01, "rev-vdW-DF2": 0.03, "RPBE": -0.03}, "agreement": "The slab's 2 methods with dispersion span 0.02 eV.", "zero_point_term_to_add_eV": {"r²SCAN+rVV10": 0.0}}, {"quantity": "largest rise", "definition": "Each method's own largest rise from one state to a later one, between the reactants and the products, among the states that it calculated. In r²SCAN+rVV10 it's from the adsorbed complex to the saddle.", "eV": {"r²SCAN+rVV10": 0.09, "rev-vdW-DF2": 0.11, "RPBE": 0.16}, "agreement": "The slab's 2 methods with dispersion span 0.02 eV.", "zero_point_term_to_add_eV": {"r²SCAN+rVV10": 0.0}}, {"quantity": "adsorption energy", "definition": "The energy of the adsorbed complex less that of the reactants apart. It's negative where the gas binds, before it reacts. Only places near the reacting sites were searched.", "eV": {"r²SCAN+rVV10": -4.08, "rev-vdW-DF2": -3.48, "RPBE": -1.25}, "agreement": "The slab's 2 methods with dispersion agree on the sign, and span 0.60 eV, or 15% of r²SCAN+rVV10's value. RPBE, without dispersion, has the same sign as r²SCAN+rVV10.", "zero_point_term_to_add_eV": {"r²SCAN+rVV10": 0.01}}, {"quantity": "reaction energy", "definition": "The energy of the path's end less that of the reactants apart. It's negative where the step releases energy. The product is the minimum in which this path ends, and may not be the lowest.", "eV": {"r²SCAN+rVV10": -4.01, "rev-vdW-DF2": -3.39, "RPBE": -1.09}, "agreement": "The slab's 2 methods with dispersion agree on the sign, and span 0.62 eV, or 15% of r²SCAN+rVV10's value. RPBE, without dispersion, has the same sign as r²SCAN+rVV10.", "zero_point_term_to_add_eV": {"r²SCAN+rVV10": 0.01}}, {"quantity": "reaction energy to the lowest product found", "definition": "The same equation's energy, to the lowest product of a separate search over sites and conformers, which a learned potential proposed and DFT relaxed. No path to that product was calculated. This case's series take this value. Its route or site, before it relaxed: over one Ru atom. In it Ta65 is bonded to Cl66, Ru50, Cl69, Cl68, Cl70, Ru54, Ru49 and Ru55; Cl67 is bonded to Ru64, Ru59 and Ru60.", "eV": {"r²SCAN+rVV10": -4.8, "rev-vdW-DF2": -4.12, "RPBE": -1.91}, "agreement": "The slab's 2 methods with dispersion agree on the sign, and span 0.68 eV, or 14% of r²SCAN+rVV10's value. RPBE, without dispersion, has the same sign as r²SCAN+rVV10."}], "rate_constants": {"about": "log₁₀ of rates in s⁻¹ over one saddle at one site, by harmonic transition-state theory. Each takes its method's energies, and r²SCAN+rVV10's quantum vibrations of the atoms that the zero-point terms cover, with those under 50 cm⁻¹ raised to that. The spread is that of the methods with dispersion. It isn't the whole error, since tunnelling, other paths, anharmonic motion and the other atoms' entropy are left out. None is given where a barrier is too low for the theory, or from a molecule that the method binds by under 3kT. They haven't been checked against measurements, and aren't rates of growth or etching.", "tables": [{"of": "From the adsorbed complex over the saddle. The molecule can desorb instead, so this doesn't rank gases by how readily they react.", "rates": [{"celsius": 100, "log10_per_second": {"r²SCAN+rVV10": 11.3, "rev-vdW-DF2": 10.9, "RPBE": 10.7}, "spread_in_decades": 0.4}, {"celsius": 200, "log10_per_second": {"r²SCAN+rVV10": 11.5, "rev-vdW-DF2": 11.2, "RPBE": 11.0}, "spread_in_decades": 0.3}, {"celsius": 300, "log10_per_second": {"r²SCAN+rVV10": 11.7, "rev-vdW-DF2": 11.4, "RPBE": 11.3}, "spread_in_decades": 0.3}, {"celsius": 400, "log10_per_second": {"r²SCAN+rVV10": 11.8, "rev-vdW-DF2": 11.6, "RPBE": 11.5}, "spread_in_decades": 0.2}]}]}, "notes": ["In the potential, 4 of the 44 paths that were found reached the product with no saddle."], "states": {"about": "All of these are r²SCAN+rVV10's, unless a key names another method. An atom's number is its place in the cell, and a bonded neighbour is any atom within about 1.3 times the sum of the covalent radii, which at a saddle can be a mere contact. Energies count from the surface before the step, with any arriving gas far away. An imaginary wavenumber is from DFT's curvature along a direction that the optimiser's model gave, so its size is a lower limit. Where a molecule has no bound empty level, its LUMO is a state of its box. A d band's centre is taken from 10 eV below the Fermi level to 5 eV above. The dipole is the whole cell's, and is positive where its positive end is on top.", "in_order": [{"state": "the surface before the step", "is": "a minimum", "bonded_neighbours_Å": {"Ru55": "9 Ru at 2.57 to 2.70"}, "bader_charges_e": {"Ru55": -0.06}, "work_function_eV": 5.15, "d_band_centres_from_the_fermi_level_eV": {"Ru55": -1.65}, "dipole_e_Å": 0.02}, {"state": "the arriving gas", "is": "a molecule of TaCl₅", "lengths_Å": {"Ta65–Cl67": 2.27}, "bonded_neighbours_Å": {"Ta65": "Cl66 2.27, Cl68 2.27, Cl67 2.27, Cl70 2.32, Cl69 2.32", "Cl67": "Ta65 2.27"}, "bader_charges_e": {"Ta65": 2.56, "Cl67": -0.5}, "homo_lumo_gap_eV": {"r²SCAN+rVV10": 3.79}}, {"state": "the adsorbed complex", "is": "a minimum off the path, the lowest that was found with the gas whole, which may lie at another site", "energy_eV": -4.08, "lengths_Å": {"Ta65–Cl67": 2.38, "Ta65–Ru59": 2.49, "Cl67–Ru55": 2.43}, "bonded_neighbours_Å": {"Ru55": "Cl67 2.43, 9 Ru at 2.64 to 2.77, Ta65 2.92", "Ru59": "Ta65 2.49, 9 Ru at 2.52 to 2.75", "Ta65": "Cl68 2.36, Cl67 2.38, Cl70 2.39, Cl69 2.60, Cl66 2.60, Ru59 2.49, Ru55 2.92, Ru54 2.93", "Cl67": "Ta65 2.38, Ru55 2.43"}, "bader_charges_e": {"Ru55": 0.0, "Ru59": -0.17, "Ta65": 2.06, "Cl67": -0.53, "sum over the atoms from the gas": -0.68}, "work_function_eV": 5.46, "dipole_e_Å": -0.18, "other_bonds_since_the_reactants": "Ru54–Ta65, Ru54–Cl70, Ru55–Ta65, Ru58–Cl66, Ru59–Ta65, Ru60–Cl69, Ru63–Cl66 and Ru64–Cl69 formed"}, {"state": "the path's start", "is": "a minimum", "energy_eV": -4.02, "lengths_Å": {"Ta65–Cl67": 2.66, "Cl67–Ru55": 2.48}, "other_bonds_since_the_reactants": "Ru51–Cl67, Ru54–Ta65, Ru54–Cl69, Ru55–Ta65, Ru56–Cl67, Ru59–Ta65, Ru59–Cl68, Ru60–Ta65 and 1 more formed"}, {"state": "the saddle", "is": "a saddle", "energy_eV": -4.0, "lengths_Å": {"Ta65–Cl67": 3.06, "Cl67–Ru55": 2.47}, "imaginary_wavenumber_per_cm": 21, "bonded_neighbours_Å": {"Ru55": "Cl67 2.47, Ta65 2.47, 9 Ru at 2.67 to 2.83", "Ta65": "Cl66 2.35, Cl69 2.44, Cl68 2.45, Cl70 2.46, Cl67 3.06, Ru55 2.47, Ru59 2.62, Ru54 3.08, Ru60 3.35", "Cl67": "Ru51 2.44, Ru56 2.45, Ru55 2.47, Ta65 3.06"}, "bader_charges_e": {"Ru55": -0.15, "Ta65": 2.01, "Cl67": -0.48, "sum over the atoms from the gas": -0.7}, "work_function_eV": 5.3, "dipole_e_Å": -0.09, "other_bonds_since_the_reactants": "Ru51–Cl67, Ru54–Ta65, Ru54–Cl69, Ru55–Ta65, Ru56–Cl67, Ru59–Ta65, Ru59–Cl68, Ru60–Ta65 and 1 more formed"}, {"state": "the path's end", "is": "a minimum", "energy_eV": -4.01, "lengths_Å": {"Ta65–Cl67": 3.32, "Cl67–Ru55": 2.46}, "bonded_neighbours_Å": {"Ru55": "Cl67 2.46, Ta65 2.47, 9 Ru at 2.70 to 2.82", "Ta65": "Cl66 2.33, Cl69 2.41, Cl70 2.50, Cl68 2.53, Ru55 2.47, Ru59 2.59, Ru54 2.90", "Cl67": "Ru56 2.41, Ru51 2.41, Ru55 2.46"}, "bader_charges_e": {"Ru55": -0.14, "Ta65": 1.94, "Cl67": -0.46, "sum over the atoms from the gas": -0.76}, "work_function_eV": 5.15, "dipole_e_Å": -0.01, "other_bonds_since_the_reactants": "Ru51–Cl67, Ru54–Ta65, Ru54–Cl69, Ru55–Ta65, Ru56–Cl67, Ru58–Cl68, Ru59–Ta65, Ru59–Cl68 and 2 more formed"}]}, "structures": {"about": "Positions in Å of the reacting groups and the atoms that hold them, with the vacuum along +z. The slab is periodic in its plane, so two bonded atoms may be printed a cell apart. The minima and saddles are r²SCAN+rVV10's.", "the path's start": "Ru51 -1.35 5.44 12.30; Ru54 2.68 3.08 12.35; Ru55 1.29 5.43 12.39; Ru56 -0.03 7.80 12.31; Ru58 5.42 3.07 12.29; Ru59 4.13 5.42 12.40; Ru60 2.72 7.83 12.36; Ru63 6.76 5.47 12.29; Ta65 2.60 5.57 14.54; Cl66 2.25 5.53 16.88; Cl67 0.03 6.20 14.37; Cl68 5.00 5.23 14.69; Cl69 2.36 3.12 14.75; Cl70 2.87 7.97 14.77", "the saddle": "Ru51 -1.37 5.44 12.31; Ru54 2.69 3.07 12.37; Ru55 1.30 5.43 12.49; Ru56 -0.02 7.81 12.31; Ru58 5.42 3.08 12.29; Ru59 4.12 5.42 12.36; Ru60 2.73 7.81 12.35; Ru63 6.76 5.47 12.28; Ta65 2.68 5.26 14.53; Cl66 1.89 5.35 16.75; Cl67 -0.18 6.32 14.25; Cl68 5.10 4.97 14.59; Cl69 2.56 2.84 14.78; Cl70 2.98 7.70 14.77", "the path's end": "Ru51 -1.38 5.44 12.31; Ru54 2.68 3.07 12.39; Ru55 1.31 5.43 12.56; Ru56 -0.01 7.82 12.31; Ru58 5.43 3.09 12.30; Ru59 4.08 5.43 12.30; Ru60 2.74 7.81 12.35; Ru63 6.75 5.46 12.29; Ta65 2.79 5.06 14.51; Cl66 1.77 5.34 16.59; Cl67 -0.25 6.37 14.22; Cl68 5.28 4.65 14.42; Cl69 2.64 2.67 14.80; Cl70 3.36 7.49 14.71"}, "run_times": ["search for the step's paths with the learned potential PET-MAD and D3(BJ) (70 atoms): 1,956 s on 16 vCPUs (AMD EPYC).", "first guesses at the step's saddles with the learned potential PET-MAD and D3(BJ) (70 atoms): 208 s on 16 vCPUs (Intel Xeon).", "searches for saddles and their ends with a learned potential, and not DFT, 3 runs (70 atoms): 19 to 30 s each on one shared H100.", "turning groups about their bonds, with no energies: 2 s on 4 vCPUs (Intel Xeon).", "relaxations with a learned potential, and not DFT, 2 runs (70 atoms): 33 to 49 s each on one shared H100.", "checks of the proposed structures with the learned potential PET-MAD and D3(BJ), 2 runs (70 atoms): 21 to 84 s each on 8 vCPUs (AMD EPYC).", "r²SCAN+rVV10 relaxation in our DFT code, with the learned potential PET-MAD choosing the steps, 7 runs (64 to 70 atoms): 105 to 419 s each on 16 vCPUs (AMD EPYC, Intel Xeon).", "r²SCAN+rVV10 single point in our DFT code, with a search for lower electronic states, 10 runs (64 to 70 atoms): 568 to 2,157 s each on 16 vCPUs (AMD EPYC, Intel Xeon).", "r²SCAN+rVV10 relaxation of a molecule in our DFT code, with the learned potential PET-MAD choosing the steps (6 atoms): 18 s on 8 vCPUs (AMD EPYC).", "r²SCAN+rVV10 single point of a molecule in our DFT code, with a search for lower electronic states (6 atoms): 31 s on 8 vCPUs (AMD EPYC).", "r²SCAN+rVV10 search for saddles and their ends in our DFT code, with the learned potential PET-MAD choosing the steps (70 atoms): 10,648 s on 16 vCPUs (AMD EPYC).", "search for the lowest product with the learned potential PET-MAD and D3(BJ) (70 atoms): 315 s on 16 vCPUs (AMD EPYC).", "rev-vdW-DF2 single point in our DFT code, with a search for lower electronic states, 2 runs (64 to 70 atoms): 333 to 460 s each on 16 vCPUs (AMD EPYC).", "RPBE single point in our DFT code, with a search for lower electronic states, 2 runs (64 to 70 atoms): 264 to 376 s each on 16 vCPUs (AMD EPYC).", "rev-vdW-DF2 single point of a molecule in our DFT code, with a search for lower electronic states (6 atoms): 35 s on 8 vCPUs (AMD EPYC 9755).", "RPBE single point of a molecule in our DFT code, with a search for lower electronic states (6 atoms): 20 s on 8 vCPUs (AMD EPYC 9755).", "rev-vdW-DF2 single points on 3 structures in our DFT code, with a search for lower electronic states (70 atoms): 1,139 s on 16 vCPUs (AMD EPYC).", "RPBE single points on 3 structures in our DFT code, with a search for lower electronic states (70 atoms): 1,613 s on 16 vCPUs (Intel Xeon).", "r²SCAN+rVV10 force constants by finite differences in our DFT code, 4 runs (64 to 70 atoms): 195 to 1,984 s each on 16 vCPUs (AMD EPYC, Intel Xeon).", "r²SCAN+rVV10 force constants by finite differences in our DFT code (6 atoms): 255 s on 8 vCPUs (AMD EPYC 9755)."]}